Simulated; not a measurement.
{"formula": "KNbO3", "space_group": "R3m", "property": "large polarons", "method": {"name": "r²SCAN, by Fröhlich's model and Feynman's solution of it, from the band masses, the Born charges and the vibrations at Γ", "program": "dft", "known_error": "In our tests on six simple semiconductors and halides, the electrons' coupling lay within 20% of the value that follows from measurements in five (listed by Devreese, arXiv:cond-mat/0004497) and was half of it in CuCl (whose measured phonon we took from memory), and holes, edges of d or f bands and compounds of Pb, Bi or Po weren't tested."}, "notes": ["Masses are in electron masses, at the polar phonons' energy from each band edge, and α is the Fröhlich coupling. The model leaves out short-range forces, which can trap a carrier whatever its α.", "Here k is in the reciprocal vectors of the cell that is given.", "The remaining notes are on the crystal's structure and ground state.", "The gap in r²SCAN is typically 20 to 30% too narrow, by our tests."], "values": {"electron_frohlich_coupling": 2.32, "electron_polaron_binding_meV": 212, "electron_polaron_mass_m_e": null, "hole_frohlich_coupling": 3.61, "hole_polaron_binding_meV": 336, "hole_polaron_mass_m_e": null, "mean_longitudinal_polar_phonon_meV": 88}, "structure": {"cell": {"a": 5.68, "c": 6.985}, "sites": [["K", "3a", 0, 0, 0], ["Nb", "3a", 0, 0, 0.4877], ["O", "9b", 0.1656, 0.8344, 0.3499]], "relaxed_in": "r²SCAN", "starting_structure": "a calculated one from the Materials Project"}, "ground_state": {"method": "r²SCAN", "program": "dft", "energy_above_hull_meV_per_atom": 0, "magnetic_order": "none"}, "notes_on_the_results": {"notes": ["ε∞ is 4.87 and ε₀ is 33.7, and 1/ε∞ − 1/ε₀, as a mean over directions, is 0.175. The longitudinal polar modes that screen most lie between 51 and 102 meV.", "Electrons, at Γ: the conductivity mass is 1.0, and α uses ⟨√m⟩² = 1.1, over 2 bands. Summed over the polar modes, α is 2.32, and with a mean phonon of 88 meV the length √(ħ/2mω) is 6.2 Å. The polaron is bound by 212 meV, and its mass is 1.7. The bands' mixing, which is left out, would make the polaron heavier. By direction and band, the masses run from about 0.41 to 7.1 or more, so one mass stands for them only roughly. The band is no ellipsoid, and by a rough estimate its warping could change the polaron's mass by over a fifth. So the polaron's mass counts as no value.", "Holes, at the zone-boundary point k = (0, 0, 1.5): the conductivity mass is 2.2, and α uses ⟨√m⟩² = 2.7, over 3 bands. Summed over the polar modes, α is 3.61, and with a mean phonon of 88 meV the length √(ħ/2mω) is 4.0 Å. The polaron is bound by 336 meV, and its mass is 5.0. The bands' mixing, which is left out, would make the polaron heavier. By direction and band, the masses run from about 1.0 to 27 or more, so one mass stands for them only roughly. So heavy a carrier, with so short a length, may really be a small polaron, which this model doesn't describe. Many carriers would lie further from the edge than the band was followed, so the conductivity mass and the polaron's mass are rough. The band is no ellipsoid, and by a rough estimate its warping could change the polaron's mass by over a fifth. So the polaron's mass counts as no value. At 0.78 Å⁻¹ from this edge the band is still within 0.05 eV of it, so these carriers' values are rough.", "Each band within 0.12 eV of an edge is calculated out to 0.4 Å⁻¹ from it, and interpolated smoothly between the calculated directions. The conductivity mass is from the carriers' mean squared speed in those bands, by Boltzmann's weights. Their kT is set to two fifths of the phonons' energy, so that a parabolic band's current would be carried at that energy.", "For the coupling and the range of masses, a band is taken as a parabola in each direction, which understates α and the polaron's mass where it flattens further out. Where it doesn't reach the phonons' energy, the parabola is fitted where it comes nearest to that, and is rough. In the coupling, a split-off band counts by its Boltzmann factor at 300 K, or is left out if it's over 0.04 eV away and flat in some direction. A polaron's mass is the conductivity mass times the factor that Feynman's whole solution gives for the ellipsoid that best fits its band."]}, "run_times": {"this_property": ["r²SCAN DFPT Γ-point phonons, permittivity and Born charges with their ground state (5 atoms, 128 k-points, further k-points of its own for the field's response): 18 s on 4 vCPUs (Intel Xeon).", "r²SCAN single point with band energies, 2 runs (5 atoms, 128 k-points, bands at 56 k-points): 5 s each on 4 vCPUs (AMD EPYC).", "Together these used 1.9 vCPU-minutes."]}}